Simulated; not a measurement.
{"formula": "BaV2O6·H2O", "space_group": "P2_12_12_1", "property": "the elastic constants, and the bulk, shear and Young's moduli", "method": {"name": "small strains, starting from the crystal as relaxed in r²SCAN+rVV10", "program": "our DFT code", "run_in": "r²SCAN+rVV10", "as_run": ["Our DFT code strained the relaxed crystal, in r²SCAN+rVV10."], "by_quantity": ["bulk modulus: r²SCAN+rVV10, Hill's mean"], "in_general": "The cell is strained slightly along each independent direction, its atoms are relaxed, and the elastic constants are read from the stresses, in the ground state's own method and magnetic order. The moduli are Hill's means for a dense polycrystal at 0 K. They say how a perfect crystal gives at first, and nothing of when it yields or breaks. Our DFT code, VASP or ABINIT gives the forces and stresses, and our own scripts fit the constants to them. Outside our DFT code they also relax the atoms, and they correct VASP's stress for its cutoff."}, "notes": ["Our DFT code strained the relaxed crystal, in r²SCAN+rVV10."], "values": {"bulk_modulus_in_GPa": 37, "shear_modulus_in_GPa": 19, "Young's_modulus_in_GPa": 49}, "structure": {"cell": {"a": 7.343, "b": 8.982, "c": 9.514}, "sites": [["Ba", "4a", 0.2411, 0.0997, 0.4789], ["V", "4a", 0.0387, 0.7682, 0.6764], ["V", "4a", 0.2314, 0.4927, 0.4972], ["O", "4a", 0.0078, 0.2407, 0.6567], ["O", "4a", 0.0569, 0.5902, 0.5925], ["O", "4a", 0.1187, 0.3783, 0.3927], ["O", "4a", 0.1205, 0.8552, 0.3224], ["O", "4a", 0.1353, 0.6072, 0.0982], ["O", "4a", 0.1392, 0.3781, 0.898], ["O", "4a", 0.2288, 0.8641, 0.6721], ["H", "4a", 0.0161, 0.8712, 0.2601], ["H", "4a", 0.1513, 0.7513, 0.3101]], "relaxed_in": "r²SCAN+rVV10", "starting_structure": "one from the Crystallography Open Database (Avtamonova et al., Izvestiya Akademii Nauk SSSR, Neorganicheskie Materialy, 1988), to which we added H by geometry"}, "notes_on_the_results": {"notes": ["Elastic constants in GPa (atoms relaxed under strains of about 1%, x along a and y in the plane of a and b): C₁₁ = 60.7, C₁₂ = 31.6, C₁₃ = 25.7, C₂₂ = 87.3, C₂₃ = 31.0, C₃₃ = 36.7, C₄₄ = 20.4, C₅₅ = 23.5, C₆₆ = 27.9.", "A polycrystal, by Hill's mean: bulk modulus 37.0 GPa, shear modulus 19.2 GPa, Young's modulus 49.1 GPa, Poisson's ratio 0.28."]}, "run_times": {"this_calculation": ["Our DFT code, r²SCAN+rVV10 relaxation in a fixed cell for the elastic constants, 7 runs (48 atoms, 36 k-points): from 26 s (3 steps) to 1.8 min (7 steps) on 16 vCPUs (AMD EPYC), summing to 9.2 min."]}}